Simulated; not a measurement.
{"formula": "Cs2NdTbTe4", "space_group": "P-3m1", "property": "refractive index and optical absorption", "method": {"name": "r²SCAN+rVV10 by independent particles, moved to HSE06's gap, without excitons, local fields, phonons or spin–orbit coupling", "program": "our DFT code", "known_error": "We have no test with 4f electrons held in the core, and in our tests on 54 other crystals with direct gaps over 1.2 eV, it missed the refractive index measured below the gap by 3% on average."}, "notes": ["The onsets share the error of HSE06's gap. In our tests on six semiconductors with 4f electrons in the core, HSE06's gap was narrower than the measured one, mostly an edge of absorption, by 0.35 eV on average and by up to 0.6.", "The remaining notes are on the crystal's structure and ground state.", "Nd and Tb are calculated as trivalent, with their 4f electrons held in the core, so those moments and levels are left out. Their PAW files are pslibrary's, regenerated with an added f projector that was set by agreement with VASP.", "The gap in r²SCAN+rVV10 is typically 20 to 30% too narrow, by our tests.", "With spin–orbit coupling a gap in r²SCAN+rVV10 is usually too narrow, so it needn't be nearer the real one than the gap without.", "The ground state's values with spin–orbit coupling are our DFT code's without it, plus the changes that VASP finds in r²SCAN, since our DFT code can't add it with our PAW files that hold 4f electrons in the core."], "caution": "Some of these results are doubtful; see the notes after them.", "structure": {"cell": {"a": 4.56, "c": 17.735}, "sites": [["Cs", "2d", "1/3", "2/3", 0.2526], ["Nd", "1a", 0, 0, 0], ["Tb", "1b", 0, 0, 0.5], ["Te", "2d", "1/3", "2/3", 0.5946], ["Te", "2d", "1/3", "2/3", 0.8996]], "relaxed_in": "r²SCAN+rVV10", "starting_structure": "a calculated one from the Open Quantum Materials Database"}, "values": {"refractive_index_at_long_wavelengths": 2.48, "electronic_permittivity": 6.14, "refractive_index_at_589_nm": 2.79, "refractive_index_at_589_nm_by_polarisation": {"across c": 2.86, "along c": 2.64}, "birefringence_at_long_wavelengths": 0.115, "birefringence_at_589_nm": 0.224, "abbe_number": null, "onset_of_direct_absorption_at_1_per_μm_eV": 2.63, "onset_above_band_gap_eV": 0.74, "onset_of_direct_absorption_at_10_per_μm_eV": 2.77, "direct_absorption_at_589_nm_per_μm": 0, "efficiency_of_an_ideal_solar_cell_0.5_μm_thick_by_direct_absorption_percent": 6.7}, "ground_state": {"method": "r²SCAN+rVV10", "program": "our DFT code", "energy_above_hull_meV_per_atom": 1, "magnetic_order_without_4f_moments": "none"}, "notes_on_the_results": {"notes": ["Every transition is moved up by 0.44 eV, which makes the least direct gap 2.63 eV, as in HSE06. The band gap in HSE06 is 1.89 eV, and without phonons nothing is absorbed between the two.", "The transition across r²SCAN+rVV10's least direct gap, at M, is allowed: its Kane energy 2|p|²/m is 1.83 eV, as a mean over polarisations (2.7 across c and 0.00 along c).", "Some polarisation reaches 1 per μm at 2.63 eV, and at 2.77 eV all of them do, a spread of 0.14 eV. By axis, it is first reached at 2.63 eV across c and 2.77 eV along c.", "Up to 10 eV, the mean ε₂, smoothed by 0.1 eV, has peaks of 9.3 at 3.2 eV and 9.2 at 5.3 eV.", "The mean index rises by 0.4554 from 656 to 486 nm, for an Abbe number of 3.9, which doesn't count, since the crystal absorbs at or near those wavelengths.", "Sunlight (AM1.5G) offers 17.1 mA/cm² above the band gap of 1.89 eV, of which a film 500 nm thick on a mirror, with no reflection at its front, absorbs 4.7 by direct transitions. With only the radiative loss of a perfect absorber with that gap, a film's efficiency would be 6.7%. With so indirect a gap a real film also absorbs with a phonon's help, as silicon does, and could be far more efficient.", "If p, d or f levels of Te form a band edge, spin–orbit coupling mixes them, which can shrink the spread between polarisations. The 4f electrons of Nd and Tb are held in the core, so every transition from or to them is missing, and the real crystal can absorb light below these onsets.", "Spin–orbit coupling, which is left out, narrows the least direct gap by an estimated 0.18 eV, and may move the onsets by as much.", "The remaining notes are on the crystal's structure and ground state.", "The ground state's band edges weren't searched for again with spin–orbit coupling, so its gap with that may be too wide."]}, "run_times": {"this_property": ["Our DFT code, HSE06 single point with band energies (8 atoms, 36 k-points, bands at 2 k-points): 61 s on 16 vCPUs (Intel Xeon).", "Our DFT code, r²SCAN+rVV10 single point with independent-particle optics (8 atoms, 72 k-points, 116 bands, k·p interpolation between the k-points): 2.2 min on 4 vCPUs (Intel Xeon).", "Our DFT code, r²SCAN+rVV10 single point with independent-particle optics (8 atoms, 72 k-points, 1 k-point for the optics, 28 empty bands): 47 s on 4 vCPUs (Intel Xeon).", "Together these used 28 vCPU-minutes."]}}